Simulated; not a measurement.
{"formula": "K2MoO4", "space_group": "C2/m", "property": "orbital make-up of the electronic states", "method": {"name": "r²SCAN, with Löwdin's projections of the states", "program": "our DFT code", "known_error": "In our tests on 61 crystals, our DFT code and VASP agreed within 0.05 eV on a centre and 1 point on a share nine times in ten, but another choice of orbitals often changes a share by 10 to 60% of itself, and typically moves a centre by 0.1 eV, or by 0.3 for an early metal's d and 0.7 for a metal's p."}, "notes": ["Our DFT code projects the states on free atoms' orbitals, made orthogonal by Löwdin's method, and our own script averages over energy, so counts and shares are approximate.", "A shell's centre is the mean energy of the middle 80% of its filled states, over all its element's atoms, and its marks are the means around their 10% and 90% points. Its count includes its share of the bonds, so a formally empty shell has one too.", "What a shell has below the lowest energy that is counted, as in the 2s bands of N, O and F, is left out, so its count can be short.", "Energies are from the valence-band top, and states are counted down to −12 eV, or −17 for K 3p. A shell may have gaps between its marks, so its centre is a mean and needn't be a level. Weight in a distant band can pull a mark far out, and the centre too.", "The shares of the highest filled and the lowest empty state are means over any states that are degenerate with them. Those within 0.3 eV can differ, since a flatter band nearby can outweigh that state.", "The rest of the states lies in shells that aren't named, such as most elements' outer s, or in no orbital, as between the atoms. Most metals' empty p shells aren't projected on, so their neighbours' counts and shares take in part of that weight.", "The remaining notes are on the crystal's structure and ground state.", "In a wide-gap oxide of Ti, V, Nb, Ta, Mo or W, the gap in r²SCAN is typically 0 to 15% below the measured edge of absorption, by our tests."], "values": {"filled_shells": {"K 3p": {"electrons_per_atom": 6.0, "centre_eV": -10.99, "lower_mark_eV": -11.1, "upper_mark_eV": -10.9}, "Mo 4d": {"electrons_per_atom": 3.5, "centre_eV": -3.14, "lower_mark_eV": -3.4, "upper_mark_eV": -2.9}, "O 2p": {"electrons_per_atom": 4.9, "centre_eV": -1.43, "lower_mark_eV": -3.3, "upper_mark_eV": -0.3}}, "shares_within_0.3_eV_of_the_valence_band_top_percent": {"O 2p": 98, "the rest": 2}, "shares_within_0.3_eV_of_the_conduction_band_bottom_percent": {"Mo 4d": 54, "O 2p": 37, "the rest": 9}, "shares_of_the_highest_filled_state_percent": {"O 2p": 99, "the rest": 1}, "shares_of_the_lowest_empty_state_percent": {"Mo 4d": 52, "O 2p": 33, "the rest": 15}}, "structure": {"cell": {"a": 12.344, "b": 6.052, "c": 7.513, "beta": 115.57}, "sites": [["K", "4i", 0.01, 0, 0.2352], ["K", "4i", 0.3443, 0, 0.2521], ["Mo", "4i", 0.3246, 0, 0.7751], ["O", "4i", 0.1682, 0, 0.6188], ["O", "4i", 0.4122, 0, 0.6405], ["O", "8j", 0.1422, 0.2616, 0.0746]], "relaxed_in": "r²SCAN", "starting_structure": "a measured one from the Crystallography Open Database"}, "ground_state": {"method": "r²SCAN", "program": "our DFT code", "energy_above_hull_meV_per_atom": 0, "magnetic_order": "none"}, "notes_on_the_results": {"notes": ["The highest energy at which K 3p holds most of the states is −10.78 eV, and the next band begins 7.20 eV above that."]}, "run_times": {"this_property": ["Our DFT code, r²SCAN single point with density of states (14 atoms, 100 k-points, 968-point k-mesh for the density of states): 25 s on 16 vCPUs (AMD EPYC)."]}}